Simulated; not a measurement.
{"formula": "MgHg4Te5", "space_group": "P3m1", "property": "band gap", "method": {"name": "HSE06, without phonons or spin–orbit coupling, but for the values that name the coupling", "program": "dft"}, "notes": ["The change that spin–orbit coupling makes to the gap is from HSE06 made self-consistent with it.", "In our tests on 16 gaps under 4 eV, HSE06 with the coupling was 0.2 eV narrower than measured on average, and it can be 1 eV narrower in an ionic crystal."], "caution": "Some of these results are doubtful; see the notes after them.", "values": {"band_gap_eV": 0.29, "gap_type": "direct", "valence_top_at": "Γ", "conduction_bottom_at": "Γ", "least_direct_gap_eV": 0.29, "band_gap_with_spin_orbit_eV": 0.0}, "structure": {"cell": {"a": 4.6, "c": 37.673}, "sites": [["Mg", "1a", 0, 0, 0], ["Mg", "1a", 0, 0, 0.1981], ["Hg", "1a", 0, 0, 0.397], ["Hg", "1a", 0, 0, 0.5982], ["Hg", "1a", 0, 0, 0.7995], ["Hg", "1b", "1/3", "2/3", 0.0978], ["Hg", "1b", "1/3", "2/3", 0.2962], ["Hg", "1b", "1/3", "2/3", 0.4976], ["Hg", "1b", "1/3", "2/3", 0.6989], ["Hg", "1b", "1/3", "2/3", 0.8998], ["Te", "1a", 0, 0, 0.1237], ["Te", "1a", 0, 0, 0.3218], ["Te", "1a", 0, 0, 0.5231], ["Te", "1a", 0, 0, 0.7243], ["Te", "1a", 0, 0, 0.9255], ["Te", "1b", "1/3", "2/3", 0.0225], ["Te", "1b", "1/3", "2/3", 0.2208], ["Te", "1b", "1/3", "2/3", 0.4224], ["Te", "1b", "1/3", "2/3", 0.6237], ["Te", "1b", "1/3", "2/3", 0.8247]], "relaxed_in": "r²SCAN+rVV10", "starting_structure": "a calculated one from the Alexandria database"}, "ground_state": {"method": "r²SCAN+rVV10", "program": "dft", "energy_above_hull_meV_per_atom": 11, "band_gap_eV": 0.0, "band_gap_with_spin_orbit_eV": 0.0, "magnetic_order": "none"}, "notes_on_the_results": {"notes": ["With the coupling, any gap is under 0.05 eV.", "The remaining notes are on the crystal's structure and ground state.", "The ground state's bands, in r²SCAN+rVV10, touch or overlap only slightly, and that functional can close a real gap."], "on_the_method": {"known_error": "In our tests on 27 semiconductors to which it gave under 1 eV, HSE06 missed the measured gap by 0.2 eV on average."}}, "run_times": {"this_property": ["HSE06 single point with band energies, 5 runs (20 atoms): from 56 s (16 k-points, bands at 1 k-point) to 2.2 min (36 k-points, bands at 4 k-points) on 32 vCPUs (AMD EPYC), summing to 7.7 min.", "HSE06+SOC single point with band energies, 4 runs (20 atoms, 16 k-points): from 83 min (bands at 1 k-point) to 4.0 h (bands at 4 k-points) on 8 vCPUs (AMD EPYC), summing to 13 h.", "Together these used 109 vCPU-hours."]}}